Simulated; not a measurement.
{"formula": "SbSBr", "space_group": "Pnma", "property": "relaxed structure and ground state", "method": {"name": "r²SCAN+D4", "program": "dft", "in_general": "The crystal is relaxed with density functional theory in a plane-wave PAW code, using r²SCAN+D4, with spin. That is r²SCAN, a meta-GGA functional, with the D4 correction for dispersion forces. DFT starts from a learned potential's guess (PET-MAD or PET-OMat) where that lies near the starting structure, and from the starting structure too where the guess goes far. A few collinear magnetic orders are tried wherever a moment survives, and the relaxation keeps the starting symmetry unless such an order lowers it. All this is at 0 K, for perfectly ordered crystals, without zero-point energy, spin–orbit coupling or a Hubbard U. D4 adds an attraction between pairs of atoms, whose strength goes by their elements, their numbers of neighbours and their estimated charges, and a term for triples. For many elements the pairs' strength can change abruptly with the number of neighbours, which put steps of up to 40 meV per atom in the energies of their measured crystals as we scaled the cells. Such steps turned up with Be, Na, Mg, K, Ca, Cr, Mn, Fe, Co, Ni, Rb, Sr, Tc, Ru, Pd, In, Sn, Cs, Ba, Eu, Re, Os, Tl and Pb, though seldom with some of them. Smaller ones, of up to about 7 meV per atom, also turned up with some of the other elements, most often Mo and W."}, "values": {"volume_Å3_per_atom": 27.18, "density_g_per_cm3": 4.76, "formation_energy_eV_per_atom": -0.513, "band_gap_eV": 2.01, "least_direct_gap_eV": 2.14, "magnetic_order": "none"}, "structure": {"cell": {"a": 8.392, "b": 3.953, "c": 9.833}, "sites": [["Sb", "4c", 0.1169, 0.25, 0.1333], ["S", "4c", 0.3395, 0.25, 0.4547], ["Br", "4c", 0.0145, 0.25, 0.6779]], "relaxed_in": "r²SCAN+D4", "starting_structure": "a measured one from the Crystallography Open Database", "before_relaxation": {"space_group": "Pnma", "cell": {"a": 8.178, "b": 3.934, "c": 9.7}, "sites": [["Sb", "4c", 0.1231, 0.25, 0.1321], ["S", "4c", 0.337, 0.25, 0.4518], ["Br", "4c", 0.0132, 0.25, 0.6768]]}}, "measured": ["Measured at an unlisted temperature: a = 8.178 Å, b = 3.934 Å and c = 9.700 Å (Inushima, Journal of Physics and Chemistry of Solids 60, 587, 1999; COD 1521208). The relaxed volume is 4.5% larger. In the measured cell, the relaxed fractional coordinates put every atom within 0.06 Å of its measured place."], "notes_on_the_results": {"notes": ["Relaxed SbSBr: space group Pnma, 12 atoms in the primitive cell, 27.18 Å³ per atom, 4.76 g/cm³", "Neighbours: Sb has 3 S (1 at 2.48 and 2 at 2.67 Å) and 2 Br at 2.93 Å. S has 3 Sb (1 at 2.48 and 2 at 2.67 Å). Br has 2 Sb at 2.93 Å (85° apart). The shortest Sb–Sb distance is 3.83 Å.", "The strongest bonds, judged by their lengths, form chains, and the shortest contact between those is S–Br at 3.50 Å.", "Formation energy: −0.513 eV per atom, from rhombohedral Sb (space group R-3m), orthorhombic S₈ (space group Fddd) and solid Br₂ (space group Cmce).", "Magnetism: no moments survive from a start with parallel spins.", "Band gap (r²SCAN+D4): 2.01 eV, indirect, from a point near k = (0, 0.22, 0) to a point near k = (0.25, 0, 0.33). The least direct gap is 2.14 eV, at a point near k = (0.17, 0, 0.33). Here k is in the reciprocal axes of the conventional cell."]}, "run_times": {"this_calculation": ["r²SCAN+D4 single point (12 atoms, 36 k-points, spin-polarised): 53 s on 4 vCPUs (Intel Xeon).", "r²SCAN+D4 relaxation (12 atoms, 36 k-points, 9 steps): 92 s on 4 vCPUs (Intel Xeon).", "r²SCAN+D4 relaxation (12 atoms, 126 k-points, 2 steps): 8 s on 16 vCPUs (Intel Xeon).", "r²SCAN+D4 single point with band energies (12 atoms, 36 k-points, bands at 69 k-points): 6 s on 16 vCPUs (Intel Xeon).", "r²SCAN+D4 single point with band energies, 2 runs (12 atoms, 36 k-points): 15 s (bands at 7 k-points) and 25 s (bands at 33 k-points) on 4 vCPUs (Intel Xeon).", "Together these used 16 vCPU-minutes."]}}